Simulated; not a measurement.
{"formula": "Rb8I4Br3", "space_group": "C2/m", "property": "Bader charges", "method": {"name": "r²SCAN+rVV10, with Bader's analysis of the density", "program": "our DFT code", "known_error": "In our tests on over 100 crystals, our DFT code's and VASP's mean charges of an element differed by 0.01 e in the median, and by about 0.3 e at most, in perchlorates, where our DFT code's match a calculation with all the electrons."}, "notes": ["Sites are numbered by element in the order of the structure's list, and are given only where an element's atoms differ by 0.05 e or more.", "A Bader charge is not an oxidation state: in a salt it's usually smaller, and in an alloy it also counts how the atoms share the space.", "Our own script averages the atoms' charges, and gives any maximum of the density on a bond between two like atoms of a non-metal or metalloid to those atoms.", "The values leave out spin–orbit coupling.", "The remaining notes are on the crystal's structure and ground state.", "r²SCAN+rVV10 can choose the wrong magnetic order, or give one to a crystal that really has none."], "caution": "The crystal's structure or ground state is in some doubt; see the notes after the results.", "structure": {"cell": {"a": 14.227, "b": 14.221, "c": 10.05, "beta": 134.97}, "sites": [["Rb", "4g", 0, 0.2552, 0], ["Rb", "4h", 0, 0.256, 0.5], ["Rb", "4i", 0.2606, 0, 0.5098], ["Rb", "4i", 0.2615, 0, 0.0127], ["I", "2a", 0, 0, 0], ["I", "2c", 0, 0, 0.5], ["I", "4e", 0.25, 0.25, 0], ["Br", "2d", 0, 0.5, 0.5], ["Br", "4f", 0.25, 0.25, 0.5]], "relaxed_in": "r²SCAN+rVV10", "starting_structure": "a calculated one from the Alexandria database"}, "values": {"mean_charges_e": {"Rb": 0.8, "I": -0.83, "Br": -0.87}, "charges_of_unlike_sites_e": {"Rb1": 0.79, "Rb2": 0.83, "Rb3": 0.79, "Rb4": 0.78}, "mean_basin_volumes_Å3": {"Rb": 33.2, "I": 63.2, "Br": 53.2}, "electrons_outside_the_atoms_per_formula_unit": 0.48}, "ground_state": {"method": "r²SCAN+rVV10", "program": "our DFT code", "energy_above_hull_meV_per_atom": 34, "magnetic_order": "ferromagnetic", "kind_of_order_is_decided_in_this_method": false}, "notes_on_the_results": {"notes": ["The density has maxima away from the nuclei, whose 0.48 electrons per formula unit belong to no atom.", "The basins leave out 6% of the cell, where the density is under 0.001 electrons per bohr³ or belongs to no atom.", "The remaining notes are on the crystal's structure and ground state.", "The magnetic order is undecided, since a rougher run with opposed spins, which are slight within the atomic spheres, ended near or below parallel spins and wasn't followed up.", "In r²SCAN+rVV10, a gap as narrow as this crystal's is often half the real one, or less."]}, "run_times": {"this_property": ["Our DFT code, r²SCAN+rVV10 single point with Bader charges (15 atoms, 60 k-points, spin-polarised): 85 s on 16 vCPUs (Intel Xeon)."]}}